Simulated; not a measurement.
{"formula": "Ba6Y2PtRu3O18", "space_group": "P3m1", "property": "relaxed structure and formation energy", "method": {"name": "r²SCAN", "program": "dft", "known_error": "On oxides and halides in our tests, it missed measured formation enthalpies by 0.07 eV per atom and volumes by 1% on average. Its competing phases and elements may have used one too. Put on one zero, their energies agreed within 0.13 meV per atom in nine of ten, but about one magnetic run in fifty ended in another state."}, "notes": ["A learned potential took the relaxation's first steps, and DFT finished it. No distortion of lower symmetry was looked for, except any that an order of spins or orbitals brings, so the crystal may be unstable against one.", "The values with spin–orbit coupling rest on a further run, with no atom moved and the spins started along c. All the others leave it out.", "The hull is built from a list of measured and predicted phases of these elements, in the same method. Most of those were relaxed by a learned potential and then loosely by DFT, which in a few left the potential's cell as it was.", "In our tests the cohesive energies of 22 transition metals missed by 0.4 eV per atom on average, and a compound carries its elements' errors in proportion.", "A label such as Ba1 counts that element's sites, in the structure's order.", "Our list of phases has no other structure of this formula, so none was compared.", "Its gap is called direct or indirect in the zone of the magnetic cell, which is twice as large as the crystal's primitive cell and folds its bands.", "The magnetic orders were compared without spin–orbit coupling, which is strong on Ru, and can change which is lowest.", "r²SCAN can choose the wrong magnetic order, or give one to a crystal that really has none."], "caution": "Some of these results are doubtful; see the notes after them.", "structure": {"cell": {"a": 5.902, "c": 14.611}, "sites": [["Ba", "1a", 0, 0, 0], ["Ba", "1a", 0, 0, 0.4937], ["Ba", "1b", "1/3", "2/3", 0.1557], ["Ba", "1b", "1/3", "2/3", 0.8526], ["Ba", "1c", "2/3", "1/3", 0.3418], ["Ba", "1c", "2/3", "1/3", 0.6539], ["Y", "1a", 0, 0, 0.2472], ["Y", "1a", 0, 0, 0.751], ["Pt", "1b", "1/3", "2/3", 0.409], ["Ru", "1b", "1/3", "2/3", 0.5914], ["Ru", "1c", "2/3", "1/3", 0.0846], ["Ru", "1c", "2/3", "1/3", 0.9097], ["O", "3d", 0.1747, 0.8253, 0.3314], ["O", "3d", 0.1758, 0.8242, 0.6611], ["O", "3d", 0.4847, 0.5153, 0.5013], ["O", "3d", 0.5112, 0.4888, 0.9965], ["O", "3d", 0.8245, 0.1755, 0.1562], ["O", "3d", 0.824, 0.176, 0.8362]], "relaxed_in": "r²SCAN", "before_relaxation": {"source": "a calculated one from the Materials Project", "space_group": "P3m1", "cell": {"a": 5.971, "c": 14.782}, "sites": [["Ba", "1a", 0, 0, 0], ["Ba", "1a", 0, 0, 0.4965], ["Ba", "1b", "1/3", "2/3", 0.1577], ["Ba", "1b", "1/3", "2/3", 0.8466], ["Ba", "1c", "2/3", "1/3", 0.3451], ["Ba", "1c", "2/3", "1/3", 0.654], ["Y", "1a", 0, 0, 0.2491], ["Y", "1a", 0, 0, 0.7521], ["Pt", "1b", "1/3", "2/3", 0.4102], ["Ru", "1b", "1/3", "2/3", 0.5922], ["Ru", "1c", "2/3", "1/3", 0.084], ["Ru", "1c", "2/3", "1/3", 0.9141], ["O", "3d", 0.1739, 0.8261, 0.3331], ["O", "3d", 0.175, 0.825, 0.663], ["O", "3d", 0.4853, 0.5147, 0.5016], ["O", "3d", 0.5104, 0.4896, 0.9991], ["O", "3d", 0.8235, 0.1765, 0.1584], ["O", "3d", 0.8236, 0.1764, 0.8378]]}}, "values": {"formation_energy_eV_per_atom": -2.464, "energy_above_hull_meV_per_atom": 3, "cohesive_energy_eV_per_atom": 5.67, "band_gap_eV": 0.43, "gap_is_direct": false, "least_direct_gap_eV": 0.56, "density_g_per_cm3": 6.74, "volume_Å3_per_atom": 14.69, "magnetic_order": "antiferromagnetic", "kind_of_order_is_decided_in_this_method": true, "net_moment_μB_per_formula_unit": 0.0, "formation_energy_with_spin_orbit_eV_per_atom": -2.467, "band_gap_with_spin_orbit_eV": 0.42, "dimensions_of_bonding": 3, "is_polar": true, "nearest_neighbours_Å": {"Ru–O": 1.91, "Pt–O": 1.98, "Y–O": 2.17, "Ba–O": 2.78}, "neighbours": {"Ba1 and Ba3": "12 O at 2.90 to 3.04 Å", "Ba2, Ba4 and Ba6": "12 O at 2.78 to 3.23 Å", "Ba5": "12 O (6 at 2.96, 3 at 2.98 and 3 at 3.16 Å) [BaO₁₂ cuboctahedron]", "Y1 and Y2": "6 O at 2.17 to 2.23 Å [YO₆ octahedron]", "Pt": "6 O (3 at 1.98 and 3 at 2.05 Å) [PtO₆ octahedron, angles 82 to 94°]", "Ru1": "6 O (3 at 1.91 and 3 at 2.03 Å) [RuO₆ octahedron, angles 83 to 94°]", "Ru2 and Ru3": "6 O at 1.92 to 2.05 Å and 1 Ru at 2.56 Å [RuO₆ octahedron, angles 85 to 93°]", "O1": "1 Pt at 1.98 Å, 1 Y at 2.17 Å and 4 Ba (2 at 2.96, 1 at 2.97 and 1 at 3.04 Å)", "O2, O5 and O6": "1 Ru at 1.91 to 1.93 Å, 1 Y at 2.19 to 2.23 Å and 4 Ba at 2.90 to 3.23 Å", "O3": "1 Ru at 2.03 Å, 1 Pt at 2.05 Å (Ru–O–Pt 81°) and 4 Ba (1 at 2.90, 2 at 2.96 and 1 at 2.98 Å)", "O4": "2 Ru at 2.03 and 2.05 Å (78° apart) and 4 Ba (1 at 2.78 and 3 at 2.95 Å)"}, "shortest_distances_of_other_pairs_Å": {"Pt–Ru": 2.66, "Ba–Ru": 3.51, "Ba–Pt": 3.55, "Ba–Y": 3.6}, "lowest_mixture_of_other_formulas": [{"formula": "Ba3YRu2O9", "space_group": "P6_3/mmc", "share_of_atoms": 0.5, "formation_energy_eV_per_atom": -2.52, "structure_is_from": "the Materials Project"}, {"formula": "Ba2YRuO6", "space_group": "Fm-3m", "share_of_atoms": 0.333, "formation_energy_eV_per_atom": -2.753, "structure_is_from": "the Materials Project"}, {"formula": "BaPtO3", "space_group": "P6_3cm", "share_of_atoms": 0.167, "formation_energy_eV_per_atom": -1.738, "structure_is_by_analogy": true}], "energy_above_that_mixture_meV_per_atom": 3}, "notes_on_the_results": {"notes": ["Through its 12 O, each Ba shares faces with 6 to 7 Ba, 2 to 3 Y, 0 to 3 Pt and 1 to 6 Ru, and corners with 9 to 12 Ba, 0 to 3 Pt and 0 to 3 Ru. Through its 6 O, Y1 shares faces with 8 Ba, and corners with 3 Pt and 3 Ru. Through its 6 O, Y2 shares faces with 8 Ba, and corners with 6 Ru. Through its 6 O, Pt shares faces with 7 Ba and 1 Ru, and corners with 3 Ba and 3 Y. Through its 6 O, Ru1 shares faces with 7 Ba and 1 Pt, and corners with 3 Ba and 3 Y. Through their 6 O, Ru2 and Ru3 each share faces with 7 Ba and 1 Ru, and corners with 3 Ba and 3 Y.", "The formation energy is relative to bcc Ba, hcp Y (ferromagnetic in r²SCAN, unlike the real metal; the moments lower that metal by about 40 meV per Y atom), fcc Pt, hcp Ru and O₂ molecules.", "Without a U, the gap in r²SCAN of a compound with moments on an open d shell can be several times too narrow."]}, "run_times": {"relaxation_and_ground_state": ["The learned potential PET-MAD, first guess at the structure, which DFT may not use (30 atoms): 17 s on 4 vCPUs (AMD EPYC).", "r²SCAN single point, 2 runs (30 atoms): 38 s (50 k-points, light settings) and 47 s (36 k-points, spin-polarised) on 4 vCPUs (AMD EPYC).", "r²SCAN single point, 21 runs (spin-polarised): from 15 s (30 atoms, 50 k-points, light settings) to 2.8 min (60 atoms, 72 k-points) on 16 vCPUs, summing to 20 min.", "r²SCAN relaxation, 4 runs (spin-polarised): from 42 s (30 atoms, 50 k-points, 7 steps) to 4.3 min (60 atoms, 48 k-points, 11 steps) on 16 vCPUs (AMD EPYC), summing to 8.4 min.", "r²SCAN single point with band energies, 3 runs (60 atoms, spin-polarised): from 81 s (18 k-points, bands at 13 k-points) to 6.0 min (72 k-points, bands at 82 k-points) on 16 vCPUs (AMD EPYC), summing to 12 min.", "r²SCAN+SOC single point with band energies (60 atoms, 18 k-points, bands at 13 k-points): 26 min on 16 vCPUs (AMD EPYC).", "Together these used 18 vCPU-hours."]}}